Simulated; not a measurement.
{"formula": "Sr2InGaSe5", "space_group": "Cmc2_1", "property": "Bader charges", "method": {"name": "r²SCAN+rVV10, with Bader's analysis of the density", "program": "our DFT code", "known_error": "In our tests on over 100 crystals, our DFT code's and VASP's mean charges of an element differed by 0.01 e in the median, and by about 0.3 e at most, in perchlorates, where our DFT code's match a calculation with all the electrons."}, "notes": ["Sites are numbered by element in the order of the structure's list, and are given only where an element's atoms differ by 0.05 e or more.", "A Bader charge is not an oxidation state: in a salt it's usually smaller, and in an alloy it also counts how the atoms share the space.", "Our own script averages the atoms' charges, and gives any maximum of the density on a bond between two like atoms of a non-metal or metalloid to those atoms.", "The remaining notes are on the crystal's structure and ground state.", "The gap in r²SCAN+rVV10 is typically 20 to 30% too narrow, by our tests."], "structure": {"cell": {"a": 4.013, "b": 18.868, "c": 12.443}, "sites": [["Sr", "4a", 0, 0.1136, 0], ["Sr", "4a", 0, 0.1208, 0.3735], ["In", "4a", 0, 0.2213, 0.6537], ["Ga", "4a", 0, 0.4385, 0.2368], ["Se", "4a", 0, 0.0453, 0.627], ["Se", "4a", 0, 0.2835, 0.0059], ["Se", "4a", 0, 0.3155, 0.3011], ["Se", "4a", 0, 0.3581, 0.6839], ["Se", "4a", 0, 0.4974, 0.404]], "relaxed_in": "r²SCAN+rVV10", "starting_structure": "a calculated one from the Alexandria database"}, "values": {"mean_charges_e": {"Sr": 1.52, "In": 1.22, "Ga": 1.06, "Se": -1.07}, "charges_of_unlike_sites_e": {"Se1": -0.9, "Se2": -1.09, "Se3": -0.97, "Se4": -1.22, "Se5": -1.14}, "mean_basin_volumes_Å3": {"Sr": 19.3, "In": 17.5, "Ga": 14.2, "Se": 33.1}}, "ground_state": {"method": "r²SCAN+rVV10", "program": "our DFT code", "energy_above_hull_meV_per_atom": 19, "magnetic_order": "none"}, "run_times": {"this_property": ["Our DFT code, r²SCAN+rVV10 single point with Bader charges (18 atoms, 80 k-points): 26 s on 16 vCPUs (AMD EPYC)."]}}